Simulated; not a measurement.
{"series": "Permittivity and gap: rutile TiO₂ with n times 2 Sc for Ti and 1 O vacancy, in the lowest arrangement found, stress-free", "what_changes": "the share", "about": "These values are gathered from the members' own records, and the series may have further members that aren't given here. A pair of members is compared in the methods that have both. The methods disagree on it if two put it in opposite orders, each by more than any stated margin, and it's otherwise too close to tell if one is within that margin. Signs are counted likewise. A percentage is null where the mean size is within the margin. Agreement between methods doesn't show that they're right.", "quantities": [{"quantity": "1000 over the mean static permittivity", "methods_and_checks": [{"for": ["n = 0"], "about": "DFT in VASP at 0 K, in small ordered cells, from structures that the learned potential PET-MAD proposed. Each functional has its own relaxations. A ferroelectric cell's permittivity is that of one frozen domain. So a dopant or strain that makes it more polar can lower it here, and yet raise it at room temperature, by bringing the Curie point nearer. No such permittivity has a check against measurements. Of the checks against measurements that bear on such cells, r²SCAN+rVV10 passed 1 and missed 2, as the members' records say. Undoped rutile TiO₂ is much too soft here. Its permittivity in r²SCAN+rVV10 is about 270 along a and 440 along c, against a measured 90 and 167 at room temperature, and 115 and 251 at 4 K (Samara and Peercy). So it probably turns polar too readily with strain or dopants. In PBEsol even the stress-free crystal distorts, by its vibration at (½, ½, ¼), which the real one doesn't."}, {"for": ["n = 1 in 24 formula units, Ti₂₂Sc₂O₄₇", "n = 1 in 16 formula units, Ti₁₄Sc₂O₃₁", "n = 1 in 12 formula units, Ti₁₀Sc₂O₂₃", "n = 1 in 8 formula units, Ti₆Sc₂O₁₅", "n = 2 in 8 formula units, Ti₄Sc₄O₁₄"], "about": "DFT in VASP at 0 K, in small ordered cells, from structures that the learned potential PET-MAD proposed. Each functional has its own relaxations. A ferroelectric cell's permittivity is that of one frozen domain. So a dopant or strain that makes it more polar can lower it here, and yet raise it at room temperature, by bringing the Curie point nearer. No such permittivity has a check against measurements. Of the checks against measurements that bear on such cells, r²SCAN+rVV10 passed 1 and missed 3, as the members' records say. It missed the check of changes with doping and alloying. A doped cell is one arrangement in one shape of cell, either of which can decide the sign of a change. Undoped rutile TiO₂ is much too soft here. Its permittivity in r²SCAN+rVV10 is about 270 along a and 440 along c, against a measured 90 and 167 at room temperature, and 115 and 251 at 4 K (Samara and Peercy). So it probably turns polar too readily with strain or dopants. In PBEsol even the stress-free crystal distorts, by its vibration at (½, ½, ¼), which the real one doesn't."}], "members": [{"member": "n = 0", "note": "Its own record lists a doubt.", "r²SCAN+rVV10": 3.1, "PBEsol": 2.1, "LDA": 4.1}, {"member": "n = 1 in 24 formula units, Ti₂₂Sc₂O₄₇", "note": "As the cell repeats, its added Sc atoms form endless rows of sites under 4.7 Å apart. By formal charges, its ions' shifts give a polarisation in µC/cm² of 1.5 in r²SCAN+rVV10, 2 in PBEsol and 1.6 in the LDA. Its own record lists a doubt.", "r²SCAN+rVV10": 4.3, "PBEsol": 2.4, "LDA": 4.9}, {"member": "n = 1 in 16 formula units, Ti₁₄Sc₂O₃₁", "note": "As the cell repeats, its added Sc atoms form endless rows of sites under 4.7 Å apart. By formal charges, its ions' shifts give a polarisation in µC/cm² of 8.1 in r²SCAN+rVV10, 9.7 in PBEsol and 6.6 in the LDA. Its own record lists a doubt.", "r²SCAN+rVV10": 6.6, "PBEsol": 5.9, "LDA": 5.3}, {"member": "n = 1 in 12 formula units, Ti₁₀Sc₂O₂₃", "note": "As the cell repeats, its added Sc atoms form endless sheets of sites under 4.7 Å apart. By formal charges, its ions' shifts give a polarisation in µC/cm² of 7 in r²SCAN+rVV10, 7.7 in PBEsol and 5.9 in the LDA. Its own record lists a doubt.", "r²SCAN+rVV10": 16.0, "PBEsol": 15.5, "LDA": 13.2}, {"member": "n = 1 in 8 formula units, Ti₆Sc₂O₁₅", "note": "As the cell repeats, its added Sc atoms form endless sheets of sites under 4.7 Å apart. By formal charges, its ions' shifts give a polarisation in µC/cm² of 7.6 in r²SCAN+rVV10, 8 in PBEsol and 6.5 in the LDA.", "r²SCAN+rVV10": 26.3, "PBEsol": 25.0, "LDA": 26.6}, {"member": "n = 2 in 8 formula units, Ti₄Sc₄O₁₄", "note": "As the cell repeats, its added Sc atoms form an endless network of sites under 4.7 Å apart. By formal charges, its ions' shifts give a polarisation in µC/cm² of 17.2 in PBEsol. Its own record lists a doubt.", "PBEsol": 41.0}], "agreement": {"margin": 0.5, "all methods": {"on_each_member's_sign": {"agree": 5, "disagree": 0}, "on_each_pair's_order": {"agree": 8, "disagree": 0, "too_close_to_tell": 2}}, "r²SCAN+rVV10 against PBEsol": {"on_each_member's_sign": {"agree": 5, "disagree": 0}, "on_each_pair's_order": {"agree": 9, "disagree": 0, "too_close_to_tell": 1}, "mean_difference": 1.08, "mean_absolute_difference_as_percent_of_the_mean_size": 10.6, "mean_absolute_difference_in_changes_between_members_as_percent_of_their_mean_size": 5.8}, "LDA against PBEsol": {"on_each_member's_sign": {"agree": 5, "disagree": 0}, "on_each_pair's_order": {"agree": 8, "disagree": 0, "too_close_to_tell": 2}, "mean_difference": 0.64, "mean_absolute_difference_as_percent_of_the_mean_size": 17.7, "mean_absolute_difference_in_changes_between_members_as_percent_of_their_mean_size": 20.7}}}, {"quantity": "the permittivity between fields of ±1 MV/cm along the most polarisable axis", "methods_and_checks": [{"for": ["n = 0"], "about": "DFT in VASP at 0 K, in small ordered cells, from structures that the learned potential PET-MAD proposed. Each functional has its own relaxations. Of the checks against measurements that bear on such cells, r²SCAN+rVV10 passed none and missed 1, as the members' records say."}, {"for": ["n = 1 in 24 formula units, Ti₂₂Sc₂O₄₇", "n = 1 in 16 formula units, Ti₁₄Sc₂O₃₁", "n = 1 in 12 formula units, Ti₁₀Sc₂O₂₃", "n = 1 in 8 formula units, Ti₆Sc₂O₁₅", "n = 2 in 8 formula units, Ti₄Sc₄O₁₄"], "about": "DFT in VASP at 0 K, in small ordered cells, from structures that the learned potential PET-MAD proposed. Each functional has its own relaxations. Of the checks against measurements that bear on such cells, r²SCAN+rVV10 passed none and missed 1, as the members' records say. A doped cell is one arrangement in one shape of cell, either of which can decide the sign of a change."}], "members": [{"member": "n = 0", "note": "Its own record lists a doubt.", "r²SCAN+rVV10": 304.0, "PBEsol": 415.0, "LDA": 272.0}, {"member": "n = 1 in 24 formula units, Ti₂₂Sc₂O₄₇", "note": "As the cell repeats, its added Sc atoms form endless rows of sites under 4.7 Å apart. Its own record lists a doubt.", "r²SCAN+rVV10": 242.0, "PBEsol": 301.0, "LDA": 234.0}, {"member": "n = 1 in 16 formula units, Ti₁₄Sc₂O₃₁", "note": "As the cell repeats, its added Sc atoms form endless rows of sites under 4.7 Å apart. Its own record lists a doubt.", "r²SCAN+rVV10": 207.0, "PBEsol": 252.0, "LDA": 217.0}, {"member": "n = 1 in 12 formula units, Ti₁₀Sc₂O₂₃", "note": "As the cell repeats, its added Sc atoms form endless sheets of sites under 4.7 Å apart. The field switches it in every functional. Its own record lists a doubt.", "r²SCAN+rVV10": 150.0, "PBEsol": 164.0, "LDA": 149.0}, {"member": "n = 1 in 8 formula units, Ti₆Sc₂O₁₅", "note": "As the cell repeats, its added Sc atoms form endless sheets of sites under 4.7 Å apart.", "r²SCAN+rVV10": 39.2, "PBEsol": 41.2, "LDA": 38.9}, {"member": "n = 2 in 8 formula units, Ti₄Sc₄O₁₄", "note": "As the cell repeats, its added Sc atoms form an endless network of sites under 4.7 Å apart. Its own record lists a doubt.", "PBEsol": 27.2}], "agreement": {"margin": 8.2, "all methods": {"on_each_member's_sign": {"agree": 5, "disagree": 0}, "on_each_pair's_order": {"agree": 10, "disagree": 0}}, "r²SCAN+rVV10 against PBEsol": {"on_each_member's_sign": {"agree": 5, "disagree": 0}, "on_each_pair's_order": {"agree": 10, "disagree": 0}, "mean_difference": -46.2, "mean_absolute_difference_as_percent_of_the_mean_size": 19.7, "mean_absolute_difference_in_changes_between_members_as_percent_of_their_mean_size": 29.7}, "LDA against PBEsol": {"on_each_member's_sign": {"agree": 5, "disagree": 0}, "on_each_pair's_order": {"agree": 10, "disagree": 0}, "mean_difference": -52.5, "mean_absolute_difference_as_percent_of_the_mean_size": 22.4, "mean_absolute_difference_in_changes_between_members_as_percent_of_their_mean_size": 37.7}}}, {"quantity": "the gap, in eV", "methods_and_checks": [{"for": ["n = 0"], "about": "DFT in VASP at 0 K, in small ordered cells, from structures that the learned potential PET-MAD proposed. Each functional has its own relaxations, but for the hybrids and any G₀W₀, which are on the r²SCAN+rVV10 structures. Of the checks against measurements that bear on such cells, HSE06 passed 1 and missed none, as the members' records say."}, {"for": ["n = 1 in 24 formula units, Ti₂₂Sc₂O₄₇", "n = 1 in 16 formula units, Ti₁₄Sc₂O₃₁", "n = 1 in 12 formula units, Ti₁₀Sc₂O₂₃", "n = 1 in 8 formula units, Ti₆Sc₂O₁₅", "n = 2 in 8 formula units, Ti₄Sc₄O₁₄"], "about": "DFT in VASP at 0 K, in small ordered cells, from structures that the learned potential PET-MAD proposed. Each functional has its own relaxations, but for the hybrids and any G₀W₀, which are on the r²SCAN+rVV10 structures. Of the checks against measurements that bear on such cells, HSE06 passed 1 and missed none, as the members' records say. A doped cell is one arrangement in one shape of cell, either of which can decide the sign of a change."}], "members": [{"member": "n = 0", "note": "Its own record lists a doubt.", "r²SCAN+rVV10": 2.21, "PBEsol": 1.87, "LDA": 1.84, "HSE06": 3.4, "dielectric-dependent hybrid": 3.0, "G₀W₀": 3.56}, {"member": "n = 1 in 24 formula units, Ti₂₂Sc₂O₄₇", "note": "As the cell repeats, its added Sc atoms form endless rows of sites under 4.7 Å apart. Its own record lists a doubt.", "r²SCAN+rVV10": 2.43, "PBEsol": 2.08, "LDA": 2.04, "HSE06": 3.63, "dielectric-dependent hybrid": 3.35}, {"member": "n = 1 in 16 formula units, Ti₁₄Sc₂O₃₁", "note": "As the cell repeats, its added Sc atoms form endless rows of sites under 4.7 Å apart. Its own record lists a doubt.", "r²SCAN+rVV10": 2.43, "PBEsol": 2.08, "LDA": 2.05, "HSE06": 3.65, "dielectric-dependent hybrid": 3.42}, {"member": "n = 1 in 12 formula units, Ti₁₀Sc₂O₂₃", "note": "As the cell repeats, its added Sc atoms form endless sheets of sites under 4.7 Å apart. Its own record lists a doubt.", "r²SCAN+rVV10": 2.26, "PBEsol": 1.88, "LDA": 1.85, "HSE06": 3.49, "dielectric-dependent hybrid": 3.32}, {"member": "n = 1 in 8 formula units, Ti₆Sc₂O₁₅", "note": "As the cell repeats, its added Sc atoms form endless sheets of sites under 4.7 Å apart.", "r²SCAN+rVV10": 2.69, "PBEsol": 2.32, "LDA": 2.26, "HSE06": 3.93, "dielectric-dependent hybrid": 3.88}, {"member": "n = 2 in 8 formula units, Ti₄Sc₄O₁₄", "note": "As the cell repeats, its added Sc atoms form an endless network of sites under 4.7 Å apart. Its own record lists a doubt.", "PBEsol": 2.88}], "agreement": {"margin": 0.02, "all methods": {"on_each_member's_sign": {"agree": 5, "disagree": 0}, "on_each_pair's_order": {"agree": 8, "disagree": 0, "too_close_to_tell": 2}}, "r²SCAN+rVV10 against PBEsol": {"on_each_member's_sign": {"agree": 5, "disagree": 0}, "on_each_pair's_order": {"agree": 8, "disagree": 0, "too_close_to_tell": 2}, "mean_difference": 0.358, "mean_absolute_difference_as_percent_of_the_mean_size": 17.5, "mean_absolute_difference_in_changes_between_members_as_percent_of_their_mean_size": 9.1}, "LDA against PBEsol": {"on_each_member's_sign": {"agree": 5, "disagree": 0}, "on_each_pair's_order": {"agree": 8, "disagree": 0, "too_close_to_tell": 2}, "mean_difference": -0.038, "mean_absolute_difference_as_percent_of_the_mean_size": 1.9, "mean_absolute_difference_in_changes_between_members_as_percent_of_their_mean_size": 6.4}, "HSE06 against PBEsol": {"on_each_member's_sign": {"agree": 5, "disagree": 0}, "on_each_pair's_order": {"agree": 8, "disagree": 0, "too_close_to_tell": 2}, "mean_difference": 1.57, "mean_absolute_difference_as_percent_of_the_mean_size": 76.9, "mean_absolute_difference_in_changes_between_members_as_percent_of_their_mean_size": 20.0}, "dielectric-dependent hybrid against PBEsol": {"on_each_member's_sign": {"agree": 5, "disagree": 0}, "on_each_pair's_order": {"agree": 8, "disagree": 0, "too_close_to_tell": 2}, "mean_difference": 1.35, "mean_absolute_difference_as_percent_of_the_mean_size": 65.9, "mean_absolute_difference_in_changes_between_members_as_percent_of_their_mean_size": 93.6}}}]}